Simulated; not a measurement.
{"formula": "BaYAuTe2Se", "space_group": "Cmcm", "property": "electronic permittivity and Born charges", "method": {"name": "HSE06 perturbation theory, with the ions held, on the structure from r²SCAN+rVV10", "program": "dft", "known_error": "In our tests of HSE06 on 19 crystals without moments, the electronic permittivity was typically 2% from the measured one, and at worst 35% too low."}, "notes": ["The indices and the reflectance, at normal incidence, hold well below the gap and above the vibrations, and the polarisability is by Clausius and Mossotti's relation. A single permittivity is a mean over directions, and the single index and the reflectance follow from the mean electronic permittivity. The principal indices are listed lowest first, and the birefringence is their spread.", "Tensors have x along a and y in the plane of a and b, and a Born tensor is that of the atom at its site's listed position, with a row for each direction of the field.", "The structure's stability wasn't tested in HSE06.", "The values leave out spin–orbit coupling.", "The remaining notes are on the crystal's structure and ground state.", "Without spin–orbit coupling, a narrow gap in r²SCAN+rVV10 of a compound of Sb, Te, Hg or Tl can be too wide as well as too narrow.", "With spin–orbit coupling a gap in r²SCAN+rVV10 is usually too narrow, so it needn't be nearer the real one than the gap without."], "caution": "Some of these results are doubtful; see the notes after them.", "values": {"electronic_permittivity": 8.07, "refractive_index": 2.84, "principal_refractive_indices": [2.776, 2.863, 2.883], "birefringence": 0.107, "reflectance_below_the_gap": 0.23, "electronic_polarisability_Å3_per_formula_unit": 29.8, "electronic_permittivity_tensor": [[8.31, 0, 0], [0, 7.71, 0], [0, 0, 8.2]], "born_charges_e": [{"site": "Ba", "mean": 3.02, "tensor": [[2.57, 0, 0], [0, 3.6, 0], [0, 0, 2.89]]}, {"site": "Y", "mean": 3.74, "tensor": [[4.31, 0, 0], [0, 2.55, 0.58], [0, 0.26, 4.35]]}, {"site": "Au", "mean": 0.8, "tensor": [[1.07, 0, 0], [0, 0.73, 0], [0, 0, 0.6]]}, {"site": "Te", "mean": -2.4, "tensor": [[-2.61, 0, 0], [0, -2.28, 0.18], [0, 0.25, -2.29]]}, {"site": "Se", "mean": -2.77, "tensor": [[-2.73, 0, 0], [0, -2.32, 0], [0, 0, -3.25]]}]}, "structure": {"cell": {"a": 4.404, "b": 14.758, "c": 10.931}, "sites": [["Ba", "4c", 0, 0.2613, 0.25], ["Y", "4a", 0, 0, 0], ["Au", "4c", 0, 0.5304, 0.25], ["Te", "8f", 0, 0.3569, 0.5513], ["Se", "4c", 0, 0.9268, 0.25]], "relaxed_in": "r²SCAN+rVV10", "starting_structure": "a calculated one from the Open Quantum Materials Database"}, "ground_state": {"method": "r²SCAN+rVV10", "program": "dft", "energy_above_hull_meV_per_atom": 39, "magnetic_order": "none"}, "notes_on_the_results": {"notes": ["Those differ slightly, which adds to the error of any difference between the runs, and can by itself fail a check.", "The field's first k-mesh was too coarse, so HSE06's response is from a finer one.", "Where the gap without exact exchange is narrow or closed, as it is here, HSE06's electronic permittivity can be far off."]}, "run_times": {"this_property": ["HSE06 single point (12 atoms, 24 k-points): 14 s on 16 vCPUs (AMD EPYC).", "HSE06 DFPT permittivity and Born charges with their ground state (12 atoms, 24 k-points): 14 min on 32 vCPUs (Intel Xeon).", "r²SCAN DFPT permittivity and Born charges with their ground state (12 atoms, 24 k-points): 59 s on 16 vCPUs (AMD EPYC).", "r²SCAN DFPT permittivity and Born charges with their ground state (12 atoms, 80 k-points, further k-points of its own for the field's response): 95 s on 16 vCPUs (AMD EPYC).", "HSE06 DFPT permittivity and Born charges with their ground state (12 atoms, 96 k-points, further k-points of its own for the field's response): 8.8 min on 32 vCPUs (Intel Xeon).", "Together these used 13 vCPU-hours."]}}